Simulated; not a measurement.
{"formula": "V2O3(SeO3)2", "space_group": "P2_1/c", "property": "point defect", "of": {"defect": "Cl on O's site", "site": ["O", "4e", 0.0643, 0.537, 0.8412]}, "method": {"name": "r²SCAN+rVV10 supercell at one k-point, searched from several starting structures in PBEsol, relaxed in VASP, given its energies by single points in our DFT code, corrected for its size, and set against HSE06's band edges", "program": "VASP 6.6.1 for the supercells' structures, with our DFT code for their energies, our DFT code for the band edges and the permittivity, and pydefect 0.10.1 for the correction", "known_error": "Twenty donors' levels were 0.15 eV from measured ones on average, but the seven deeper than 0.1 eV were 0.4 off and the worst 1.4; formation energies were 0.5 eV off for Schottky and Frenkel pairs, nearly all in halides, and a like calculation of neutral oxygen vacancies was 0.8 eV off. All those tests but the oxygen vacancies' had VASP's energies for the supercells, and not our DFT code's. The cells weren't relaxed again in our DFT code, which would usually change the energies only slightly. A capture's relaxation and emission peak are more sensitive to that."}, "notes": ["Only the nearest neighbours are listed, so longer bonds may be left out. In such a compound of V, HSE06's gap may be too wide as well as too narrow, and the levels' depths err with it. The edges' error also passes into the formation energies of charged states, and of those with a shallow or localised carrier.", "The remaining notes are on the crystal's structure and ground state.", "In our tests on thirteen oxides of pentavalent V, the gap in r²SCAN was from 13% narrower than the measured one to 30% wider, and more often wider."], "caution": "Some of these results are doubtful; see the notes after them.", "values": {"host_band_gap_eV": 3.3, "stable_charges": [1, 0], "further_charges_may_be_stable": true, "transition_levels": [{"charges": "+1/0", "above_valence_band_eV": 2.41, "below_conduction_band_eV": 0.89, "kind": "electron localised at the defect"}], "formation_energy_with_fermi_level_at_valence_band_top_eV": {"+1": -0.91, "0": 1.5}, "formation_energy_with_fermi_level_in_mid_gap_eV": 0.74, "growth_for_these_energies": {"favours_the_defect": "most", "chemical_potentials_from_elements_at_0_K_eV": {"Cl": -1.2, "O": -1.19}, "in_equilibrium_with": ["Cl₂ gas at 1000 K and 1 bar", "elemental Se", "solid V₂O₅ from our own calculations"]}, "unpaired_electrons": {"+1": 0, "0": 1}, "capture_of_a_carrier": {"charge_before": 0, "captures": "hole", "zero_phonon_line_eV": 2.41, "relaxation_energy_eV": 0.63, "mean_phonon_energy_meV": 79, "huang_rhys_factor": 7.9, "classical_barrier_to_nonradiative_capture_eV": 1.27, "emission_peak_if_radiative_eV": 1.78, "emission_width_at_300_K_eV": 0.55}}, "structure": {"cell": {"a": 7.046, "b": 7.008, "c": 13.91, "beta": 101.2}, "sites": [["V", "4e", 0.0385, 0.1688, 0.4253], ["V", "4e", 0.388, 0.1286, 0.6313], ["Se", "4e", 0.0435, 0.72, 0.3581], ["Se", "4e", 0.4016, 0.6787, 0.6266], ["O", "4e", 0.0643, 0.537, 0.8412], ["O", "4e", 0.0918, 0.6967, 0.4829], ["O", "4e", 0.1708, 0.1707, 0.8932], ["O", "4e", 0.1864, 0.0618, 0.5305], ["O", "4e", 0.2023, 0.7355, 0.1656], ["O", "4e", 0.2025, 0.1924, 0.1654], ["O", "4e", 0.4672, 0.0974, 0.766], ["O", "4e", 0.4717, 0.7281, 0.4073], ["O", "4e", 0.4924, 0.1029, 0.3867]], "relaxed_in": "r²SCAN+rVV10", "starting_structure": "a calculated one from the Materials Project"}, "ground_state": {"method": "r²SCAN+rVV10", "program": "our DFT code", "energy_above_hull_meV_per_atom": 0, "magnetic_order": "none"}, "notes_on_the_results": {"notes": ["Charges from +1 to −1 were calculated, in a supercell of 104 atoms whose images lie 9.9 Å apart. There, at one mean-value k-point, away from Γ, VASP relaxed twelve defect structures with PBEsol, and then, with r²SCAN+rVV10, the best at each charge that the defect held. A relaxation stops, often at its first step in the second functional, once it is predicted to gain under 4 meV more in the first or 8 meV in the second, and that gain is counted. One that runs out of steps may have up to 50 meV left. The size correction (after Kumagai and Oba) uses a static permittivity of 5 to 26 by axis. Of three sites it is on the one that is lowest at a charge of +1, by 0.53 and 0.88 eV in PBEsol. Its other charges were started only there, and on another site its levels may differ. Of the nine sites that O has, only three were calculated.", "Aligned by the mean electrostatic potential, HSE06's valence-band top lies 0.55 eV below r²SCAN+rVV10's, and its conduction-band bottom 0.56 eV above r²SCAN+rVV10's, whose gap is 2.20 eV with the supercell's settings. Unless it is said below, a deep level stays put while those edges move, so its depth changes by that edge's shift.", "The formation energies and levels are from single points in our DFT code with r²SCAN+rVV10, at the same k-point, on the structures that VASP relaxed: the perfect cell's and the defect's at a charge of +1, and also as the trapped electron distorts it. The elements' energies are our DFT code's too, as the chemical potentials are. The structures, the spins, the orbitals that decide which states count and the relaxation that follows a capture are VASP's. So are r²SCAN's own gap and band edges above, and the energy by which the perfect crystal traps a carrier, which therefore compares only roughly with the energies here.", "At the level (+1/0) the electron is localised on a single V (one with 1 Cl and 5 O neighbours). Its energy is taken from the orbital that it fills, in the distorted cell with that orbital empty, since r²SCAN would spread it out, and moves with the conduction-band bottom from r²SCAN to HSE06. It isn't known whether the defect can turn negative, since no starting structure put a second electron into the first one's distortion.", "At a charge of +1, it has 1 V at 2.35 Å and 1 Se at 2.46 Å, where O had 1 Se at 1.73 Å and 1 V at 1.89 Å, and lies 0.4 Å off the site. At a charge of 0 the defect has the localised electron. 74% of its orbital is on one V, with 8% on another V nearby. The first V's 5 bonds to O, of 1.60 to 2.40 Å, lengthen by between 0.00 and 0.11 Å, and its bond to Cl, of 2.35 Å, lengthens by 0.04 Å. Farther out, three O at 3.81 to 6.03 Å move most, by 0.12 to 0.16 Å.", "At a charge of 0 the defect can capture a hole from the valence-band top, which frees 2.41 eV. The atoms then move, by 2.5 amu^½ Å in mass-weighted distance, and give 0.63 eV to phonons, so the emission peaks at 1.78 eV. Of that relaxation, 0.24 eV is the correction for the cell's size, mostly for the ions' polarisation beyond it. The motion and its forces are only those within the cell. By the forces that set off that motion, the phonons' mean energy is 79 meV, and so the Huang–Rhys factor is 7.9. That makes the band 0.52 eV wide at half its height in the cold, and 0.55 eV at 300 K. The two states' parabolas cross 1.3 eV up, which is the classical barrier to capture without light. Any error in HSE06's gap passes into these energies. Stiff modes rule the phonons' mean energy, so the Huang–Rhys factor is a lower bound. The hole is taken from its band's edge, though by this method it first traps itself in this crystal, by 0.55 eV, which would lower the zero-phonon line by as much. In our tests in GaN, this method's emission peaks were 0.15 to 0.9 eV too low.", "At a charge of −1 the extra electrons spread widely from each of the search's usual starting structures that settled in PBEsol, whose conduction band lies too low. So four distorted starting structures were relaxed again at a k-point where that band lies 0.06 eV higher. None gave a settled structure with those electrons localised in the gap. A DX centre isn't ruled out.", "By this method an electron also traps itself in the perfect crystal, by 0.43 eV, so no more than the rest of its depth binds it to the defect.", "Cl₂ and O₂ are taken as no richer than at 1000 K and 1 bar, and all else is at 0 K. With the Fermi level less than 0.91 eV above the valence-band top its energy is below zero, so it would form until it had pushed the Fermi level back. The supercell's shape and volume were held, and the strain around this Cl reaches its images, so the formation energies may be too high or too low.", "The remaining notes are on the crystal's structure and ground state.", "Learned potentials relaxed some other structures of this formula and put them higher, and DFT didn't calculate them, so one may still be lower."]}, "run_times": {"this_property": ["Our DFT code, r²SCAN single point, 2 runs (52 atoms): 10 s (18 k-points) and 24 s (72 k-points) on 16 vCPUs (AMD EPYC).", "Our DFT code, r²SCAN single point with band energies, 3 runs (52 atoms): from 13 s (18 k-points, bands at 5 k-points) to 37 s (18 k-points, bands at 66 k-points) on 16 vCPUs (AMD EPYC), summing to 64 s.", "Our DFT code, HSE06 single point (52 atoms, 18 k-points): 4.8 min on 32 vCPUs (AMD EPYC).", "Our DFT code, r²SCAN DFPT Γ-point phonons, permittivity and Born charges with their ground state (52 atoms, 24 k-points, further k-points of its own for the field's response): 5.8 min on 16 vCPUs (AMD EPYC).", "pydefect, finite-size charge corrections, 15 runs: 2 to 5 s each on 4 vCPUs (AMD EPYC), summing to 48 s.", "Our DFT code, r²SCAN+rVV10 single point, 3 runs (104 atoms, 1 k-point): from 39 s to 43 s (both of those: charged cell) on 4 vCPUs (Intel Xeon), summing to 2.1 min.", "Our DFT code, r²SCAN+rVV10 single point with band energies, 2 runs (52 atoms, 32 k-points): 68 s (bands at 4 k-points) and 2.6 min (bands at 12 k-points) on 4 vCPUs (Intel Xeon).", "Its runs, timed or not, include those on the perfect crystal, and any on an element, but not those behind its hull of competing phases."]}}